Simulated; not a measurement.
{"formula": "BaCu2O3", "space_group": "Cmmm", "property": "surface energy and band edges", "of": {"face": "(1 0 1)", "termination": "BaCu2O3, with BaCu2O3 at 1.39 Å beneath it as cut"}, "method": {"name": "r²SCAN on a slab, with HSE06 for the band edges that are marked so", "program": "dft", "known_error": "Magnets with a gap are untested, and on ten faces of other crystals ionisation energies were on average 0.8 eV too low in r²SCAN and 0.4 eV off in HSE06, and up to 1.7 and 1.1 too low."}, "notes": ["The slab was started in the crystal's magnetic order, and no other was tried at the face.", "The band edges are the crystal's own, and leave out the face's states in the gap.", "The moments are sizes, for each element's outermost atoms, however deep those lie. Each is within a sphere whose radius is about 0.4 of its atom's shortest bond, so a change in that bond at the face changes the value by that alone.", "The cut breaks 12.4 Ba–O (2.78 to 2.80 Å) and 6.2 Cu–O (1.98 to 1.99 Å) bonds per nm², for the two new faces together.", "The slab's atoms weren't shaken in DFT, so any distortion that orders the orbitals at the face may have been missed. In our tests with a U on six faces whose ions have a choice of orbitals, shaking lowered two surface energies, by 12 and 23%.", "The slab is bare and stoichiometric. A learned potential (PET-OMat) chose its cut and starting positions, from which r²SCAN relaxed it, with its middle held. A reconstruction may have been missed.", "The remaining notes are on the crystal's structure and ground state.", "r²SCAN can choose the wrong magnetic order, or give one to a crystal that really has none."], "caution": "Some of these results are doubtful; see the notes after them.", "structure": {"cell": {"a": 3.969, "b": 11.59, "c": 3.893}, "sites": [["Ba", "2a", 0, 0, 0], ["Cu", "4j", 0, 0.3357, 0.5], ["O", "2c", 0.5, 0, 0.5], ["O", "4j", 0, 0.1737, 0.5]], "relaxed_in": "r²SCAN", "starting_structure": "a calculated one, made by putting other elements into a structure from the Materials Project or the Crystallography Open Database and relaxing it with the learned potential PET-OMat", "slab": {"atoms": 144, "thickness_A": 16.7, "surface_cell": {"a": 5.56, "b": 23.18, "gamma": 90.0}}}, "values": {"surface_energy_J_per_m2": 0.71, "ionisation_energy_eV": 4.05, "electron_affinity_eV": 3.07, "ionisation_energy_hse06_eV": 4.43, "electron_affinity_hse06_eV": 1.56, "gap_at_face_eV": 0.59, "empty_surface_states_below_conduction_bottom_eV": 0.4, "tensile_surface_stress_averaged_over_directions_N_per_m": 0.8, "outer_atoms_move_out_from_slab_middle_A": {"O": {"least": -0.35, "greatest": -0.03}, "Cu": -0.28, "Ba": 0.0}, "moment_within_spheres_of_topmost_atoms_μB": {"Cu": 0.27}, "their_moment_within_spheres_in_the_crystal_μB": {"Cu": 0.5}}, "ground_state": {"method": "r²SCAN", "program": "dft", "energy_above_hull_meV_per_atom": 11, "magnetic_order": "antiferromagnetic"}, "notes_on_the_results": {"notes": ["HSE06 changes the step in potential across the face by 0.5 eV, far more than usual, so its band edges are less sure.", "Another cut of this face, which the learned potential puts about as low or lower, wasn't calculated to the end or failed a check.", "The remaining notes are on the crystal's structure and ground state.", "Without a U, the gap in r²SCAN of a compound with moments on an open d shell can be several times too narrow."]}, "run_times": {"this_property": ["The learned potential PET-OMat, first guess at the structure, which DFT may not use (12 atoms): 13 s on 4 vCPUs (Intel Xeon).", "The learned potential PET-OMat, screening and relaxations of candidate slabs, 3 runs (at most 96 atoms): from 38 s (1 face) to 3.5 min (14 faces) on 16 vCPUs (Intel Xeon), summing to 5.0 min.", "r²SCAN relaxation in a fixed cell, 9 runs (spin-polarised, cell with vacuum): from 42 s (24 atoms, 16 k-points, 7 steps) to 21 min (144 atoms, 14 k-points, 11 steps) on 16 vCPUs (AMD EPYC), summing to 41 min.", "r²SCAN single point, 16 runs (spin-polarised): from 14 s (12 atoms, 180 k-points) to 18 min (144 atoms, 30 k-points, cell with vacuum) on 16 vCPUs (AMD EPYC), summing to 46 min.", "r²SCAN single point with band energies, 4 runs (spin-polarised): from 12 s (12 atoms, 147 k-points, bands at 1 k-point) to 7.7 min (144 atoms, 12 k-points, bands at 14 k-points, cell with vacuum) on 16 vCPUs (AMD EPYC), summing to 11 min.", "r²SCAN single point with band energies (12 atoms, 45 k-points, bands at 1 k-point, spin-polarised): 11 s on 4 vCPUs (AMD EPYC).", "HSE06 single point with band energies (12 atoms, 45 k-points, bands at 6 k-points, spin-polarised): 35 s on 16 vCPUs (AMD EPYC).", "HSE06 single point, 4 runs (spin-polarised, cell with vacuum): from 2.0 min (24 atoms, 9 k-points) to 26 min (96 atoms, 4 k-points) on 16 vCPUs (AMD EPYC), summing to 41 min.", "Together these used 39 vCPU-hours.", "These runs were for 4 cuts of its faces together."]}}